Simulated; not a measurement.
{"material": "amorphous Nb₀.₆Si₀.₄O₂.₃ on 4H-SiC", "family": "amorphous insulators on GaN and silicon carbide", "design": {"channel": "4H-SiC", "host": "Nb", "guest": "Si", "share": 0.4, "nitrogen": 0}, "what": "one cell of amorphous Nb₀.₆Si₀.₄O₂.₃", "formula": "Nb18O69Si12", "method": "Quenched from the melt with the learned potential PET-MAD, which also gave the vibrations, and relaxed with its cell in r²SCAN (our DFT code). The gap with vibrations is from one snapshot, so its difference from the gap at rest is noisy. A gap is at Γ. It passes over one filled level for every 20 anions, and up to as many empty ones that are spread over fewer than ten atoms. The number of empty levels that are passed over is 1 in r²SCAN, 0 in HSE06, and in dielectric-dependent PBE0 0 at rest and 1 in the snapshot. So those four gaps may not all end on the same level. With no empty level passed over in each, and the same filled ones, the gaps would be 3.72, 4.79, 6.29 and 5.70 eV. Our DFT code is version 0.2.0, and VASP is version 6.6.1, in our patched build r10. PET-MAD gives forces in two ways, as the gradient of its energy and by a quicker direct prediction, which needn't agree with it. This cell was quenched with the gradient, and the glasses in the method's own check against measurements with the direct forces. The optical permittivity is from r²SCAN in VASP.", "check_against_measurements": {"summary": "Barriers for holes were compared with 18 photoemission values from three groups, mostly of simple oxides on GaN. A change of insulator within one group's values was 0.63 eV off, against 1.03 eV for predicting no change, but among the metal oxides alone it was hardly better than predicting no change. Barriers for electrons failed the same check (1.6 eV off, no better than no change), and oxynitrides, the interface's own dipole and the other properties are unchecked.", "properties": {"barrier for holes": {"bar": "missed, with an error in a change of 0.63 eV, where 0.5 was allowed and predicting no change gives 1.03", "least_change_taken_as_resolved": "0.65 eV"}}, "failed": {"barrier for electrons": "an error in a change of 1.63 eV, against a bar of 0.50 and 1.60 for predicting no change"}}, "known_limit": "Against 12 measured cases on GaN and SiC, ten of this method's conduction edges were within about 0.8 eV, as often high as low. MgO's was about 3 eV too low, and that of an oxide of Al and Ti 1.5 eV too high. So a change in the barrier for electrons between insulators was no better than predicting none.", "caveats": ["By our own rule, a cell is partly crystallised if its cations' strongest Bragg peak is over half a perfect crystal's. Glassy ones have 0.15 to 0.4 of it, and some lie between.", "The hybrid's gaps of these glasses can miss those of real films by about 2 eV either way. Silica's is 9.9 eV against a measured 8.9 (Afanas'ev and Stesmans, 2000), and MgO's barriers on GaN are 2.3 eV for holes and 0.1 for electrons, against a measured 1.2 and 2.8 (Supardan and colleagues, 2019)."], "quench_ps": 13.8, "partly_crystallised": false, "density_g_cm3": 3.156, "optical_permittivity_zz": 3.042, "gap_ev": {"r2scan": 3.921, "hse06": 4.786, "dielectric_dependent_pbe0": 6.289, "dielectric_dependent_pbe0_with_vibrations": 5.777}, "cations": {"Nb": {"anions_around": 5.0, "median_bond_angstrom": 1.918}, "Si": {"anions_around": 4.0, "median_bond_angstrom": 1.618}}, "largest_force_left_ev_angstrom": 0.052, "structure_from_learned_potential": {"lattice_angstrom": [[11.787, 0.0, 0.0], [0.0, 11.787, 0.0], [0.0, 0.0, 11.787]], "sites_fractional": [["Nb", 0.0623, 0.5127, 0.2318], ["Nb", 0.961, 0.8783, 0.0964], ["Nb", 0.2599, 0.3723, 0.0948], ["Si", 0.1311, 0.734, 0.417], ["Si", 0.1274, 0.3828, 0.5819], ["O", 0.1306, 0.6483, 0.308], ["O", 0.8777, 0.75, 0.1325], ["Nb", 0.3918, 0.3087, 0.486], ["O", 0.2239, 0.5458, 0.1388], ["O", 0.5307, 0.3922, 0.475], ["O", 0.4198, 0.7808, 0.8295], ["O", 0.6516, 0.5764, 0.4896], ["O", 0.134, 0.2855, 0.679], ["Nb", 0.7061, 0.7278, 0.4777], ["O", 0.3517, 0.7696, 0.1899], ["O", 0.0513, 0.9691, 0.9861], ["O", 0.9664, 0.9672, 0.2294], ["O", 0.8437, 0.1783, 0.4716], ["O", 0.7681, 0.0833, 0.2132], ["O", 0.4723, 0.663, 0.6303], ["O", 0.8198, 0.9765, 0.4396], ["O", 0.3894, 0.0127, 0.2166], ["Nb", 0.5816, 0.7214, 0.9184], ["O", 0.2455, 0.3799, 0.5114], ["Si", 0.6392, 0.0854, 0.7566], ["O", 0.2678, 0.7004, 0.9659], ["Si", 0.9528, 0.7809, 0.587], ["Si", 0.638, 0.3491, 0.7769], ["O", 0.2621, 0.0596, 0.5137], ["O", 0.6254, 0.7938, 0.7856], ["O", 0.239, 0.6671, 0.746], ["O", 0.1973, 0.6762, 0.5227], ["O", 0.523, 0.0232, 0.7168], ["O", 0.988, 0.5613, 0.1033], ["O", 0.7406, 0.0408, 0.6727], ["Si", 0.6434, 0.4472, 0.5322], ["Si", 0.2932, 0.0929, 0.1612], ["O", 0.1879, 0.3533, 0.9711], ["O", 0.8281, 0.9572, 0.0349], ["O", 0.7618, 0.7498, 0.3457], ["Si", 0.8807, 0.3948, 0.8917], ["O", 0.8272, 0.7282, 0.5856], ["O", 0.9692, 0.3178, 0.8255], ["O", 0.0945, 0.1375, 0.8444], ["Nb", 0.7057, 0.0561, 0.0499], ["Nb", 0.2315, 0.703, 0.1184], ["Si", 0.5186, 0.4546, 0.9763], ["O", 0.534, 0.7908, 0.049], ["Nb", 0.8686, 0.0484, 0.5809], ["O", 0.6301, 0.4335, 0.6695], ["O", 0.6062, 0.8384, 0.5436], ["Nb", 0.5038, 0.8004, 0.665], ["O", 0.4183, 0.1988, 0.5979], ["O", 0.948, 0.4707, 0.3288], ["O", 0.9474, 0.9133, 0.6249], ["O", 0.29, 0.0698, 0.7767], ["O", 0.1103, 0.8, 0.1273], ["Si", 0.1489, 0.6389, 0.6473], ["Si", 0.2857, 0.7554, 0.8394], ["O", 0.3153, 0.2243, 0.1354], ["O", 0.9086, 0.5281, 0.8884], ["O", 0.7637, 0.3529, 0.2657], ["O", 0.5497, 0.8418, 0.3048], ["O", 0.1908, 0.854, 0.3804], ["O", 0.4084, 0.428, 0.0492], ["Nb", 0.8782, 0.0735, 0.3218], ["O", 0.8714, 0.3628, 0.0289], ["Nb", 0.8891, 0.6531, 0.9947], ["O", 0.2659, 0.0387, 0.0345], ["O", 0.1337, 0.3743, 0.2121], ["O", 0.756, 0.3701, 0.8424], ["O", 0.3781, 0.2386, 0.3599], ["O", 0.6758, 0.2187, 0.0636], ["O", 0.2099, 0.8709, 0.8406], ["O", 0.5395, 0.3678, 0.8719], ["O", 0.0298, 0.0489, 0.4415], ["O", 0.582, 0.9902, 0.1042], ["O", 0.117, 0.5059, 0.6421], ["Nb", 0.7377, 0.3506, 0.116], ["Nb", 0.8867, 0.331, 0.4066], ["Nb", 0.1708, 0.0128, 0.3966], ["O", 0.0143, 0.3539, 0.5056], ["O", 0.0348, 0.7116, 0.6724], ["O", 0.6284, 0.4558, 0.0647], ["O", 0.3716, 0.892, 0.6213], ["O", 0.6294, 0.22, 0.7338], ["O", 0.1888, 0.0807, 0.2521], ["O", 0.7296, 0.6747, 0.9632], ["Nb", 0.3699, 0.0492, 0.6505], ["Nb", 0.4797, 0.8792, 0.1844], ["O", 0.0052, 0.7675, 0.4593], ["Nb", 0.1752, 0.0141, 0.9057], ["O", 0.7626, 0.3878, 0.4934], ["Si", 0.038, 0.2235, 0.7547], ["O", 0.5116, 0.5785, 0.9176], ["O", 0.9426, 0.2231, 0.2965], ["O", 0.9547, 0.1508, 0.6728], ["O", 0.6712, 0.0621, 0.8889], ["O", 0.9668, 0.7662, 0.937]]}, "structure_after_r2scan": {"lattice_angstrom": [[11.924, 0.093, -0.134], [0.093, 12.011, -0.213], [-0.134, -0.213, 11.443]], "sites_fractional": [["Nb", 0.0613, 0.516, 0.229], ["Nb", 0.9617, 0.881, 0.0854], ["Nb", 0.2604, 0.3796, 0.0874], ["Si", 0.1285, 0.7411, 0.4171], ["Si", 0.1345, 0.3809, 0.5842], ["O", 0.1316, 0.6574, 0.3015], ["O", 0.8817, 0.7593, 0.1344], ["Nb", 0.3997, 0.3039, 0.4914], ["O", 0.2239, 0.55, 0.1376], ["O", 0.5421, 0.3779, 0.4846], ["O", 0.4143, 0.769, 0.8228], ["O", 0.6541, 0.5658, 0.5077], ["O", 0.1386, 0.2938, 0.6892], ["Nb", 0.7048, 0.7112, 0.4798], ["O", 0.3503, 0.7829, 0.1994], ["O", 0.0445, 0.9664, 0.9689], ["O", 0.9722, 0.9767, 0.2219], ["O", 0.8494, 0.1801, 0.4717], ["O", 0.7602, 0.0753, 0.2177], ["O", 0.4392, 0.6509, 0.6062], ["O", 0.8289, 0.978, 0.4365], ["O", 0.3918, 0.0279, 0.2171], ["Nb", 0.5724, 0.7139, 0.9129], ["O", 0.2535, 0.3736, 0.5184], ["Si", 0.6451, 0.087, 0.7464], ["O", 0.2708, 0.7077, 0.9757], ["Si", 0.9533, 0.7872, 0.5883], ["Si", 0.6416, 0.3413, 0.7849], ["O", 0.2622, 0.0598, 0.5153], ["O", 0.613, 0.7641, 0.7679], ["O", 0.2317, 0.6592, 0.753], ["O", 0.193, 0.6803, 0.5237], ["O", 0.5304, 0.024, 0.7079], ["O", 0.9824, 0.5684, 0.1031], ["O", 0.7488, 0.0439, 0.6651], ["Si", 0.6519, 0.4379, 0.5433], ["Si", 0.2907, 0.1028, 0.1638], ["O", 0.197, 0.3667, 0.9535], ["O", 0.8233, 0.9559, 0.0327], ["O", 0.7432, 0.7158, 0.3373], ["Si", 0.8802, 0.3937, 0.9025], ["O", 0.8274, 0.7427, 0.5854], ["O", 0.9735, 0.322, 0.836], ["O", 0.1061, 0.1459, 0.8526], ["Nb", 0.7019, 0.0555, 0.0474], ["Nb", 0.2306, 0.7084, 0.132], ["Si", 0.5197, 0.4522, 0.9825], ["O", 0.5225, 0.7952, 0.0407], ["Nb", 0.8807, 0.0523, 0.5814], ["O", 0.6397, 0.4315, 0.6846], ["O", 0.5873, 0.8102, 0.5276], ["Nb", 0.4855, 0.7799, 0.65], ["O", 0.4171, 0.1941, 0.6014], ["O", 0.9579, 0.4696, 0.3326], ["O", 0.9559, 0.9181, 0.6301], ["O", 0.2961, 0.063, 0.7814], ["O", 0.1101, 0.8058, 0.123], ["Si", 0.1439, 0.6379, 0.6464], ["Si", 0.2823, 0.7519, 0.8437], ["O", 0.3048, 0.2293, 0.1283], ["O", 0.8913, 0.5258, 0.8907], ["O", 0.7661, 0.362, 0.2769], ["O", 0.5617, 0.8701, 0.2935], ["O", 0.1863, 0.8579, 0.3843], ["O", 0.4121, 0.4281, 0.0567], ["Nb", 0.8789, 0.0744, 0.3193], ["O", 0.8784, 0.3695, 0.0441], ["Nb", 0.879, 0.6577, 0.995], ["O", 0.2585, 0.0348, 0.0385], ["O", 0.13, 0.3799, 0.1976], ["O", 0.7576, 0.3514, 0.8597], ["O", 0.3837, 0.2355, 0.3587], ["O", 0.6883, 0.2182, 0.0697], ["O", 0.2123, 0.8685, 0.8361], ["O", 0.5413, 0.3609, 0.8771], ["O", 0.0309, 0.0537, 0.4491], ["O", 0.5725, 0.9966, 0.0854], ["O", 0.1146, 0.5075, 0.6331], ["Nb", 0.742, 0.3529, 0.1217], ["Nb", 0.8924, 0.3301, 0.4076], ["Nb", 0.1678, 0.0154, 0.3967], ["O", 0.0254, 0.3444, 0.5027], ["O", 0.0314, 0.7113, 0.6724], ["O", 0.6304, 0.4547, 0.0724], ["O", 0.3696, 0.8912, 0.6148], ["O", 0.6312, 0.2188, 0.7255], ["O", 0.1893, 0.0892, 0.2561], ["O", 0.7207, 0.6798, 0.9672], ["Nb", 0.3755, 0.0455, 0.6519], ["Nb", 0.4756, 0.8923, 0.1772], ["O", 0.0024, 0.7717, 0.4563], ["Nb", 0.1736, 0.0119, 0.9024], ["O", 0.7744, 0.3857, 0.5066], ["Si", 0.0468, 0.2309, 0.7634], ["O", 0.511, 0.5715, 0.9209], ["O", 0.9369, 0.2227, 0.2889], ["O", 0.9647, 0.1554, 0.6785], ["O", 0.677, 0.0668, 0.8819], ["O", 0.9537, 0.7641, 0.9292]]}, "run_times": ["r²SCAN and HSE06 on the channel's crystal in our DFT code (8 atoms): 8 s on 16 vCPUs (Intel Xeon).", "melt and quench of the insulator on the channel with PET-MAD, 10 runs (279 atoms): 1,383 to 2,145 s each on 16 vCPUs (AMD EPYC).", "r²SCAN relaxation of the stack in our DFT code, 10 runs (375 atoms): 219 to 672 s each on 16 vCPUs (AMD EPYC, Intel Xeon).", "melt, quench and vibrations of the glass with PET-MAD, on its energy's gradient, 6 runs (99 atoms): 3,130 to 3,443 s each on 4 vCPUs (AMD EPYC).", "r²SCAN relaxation of the glass in our DFT code, 6 runs (99 atoms): 164 to 548 s each on 16 vCPUs (AMD EPYC, Intel Xeon).", "levels of the glass in our DFT code, once with HSE06 and twice with dielectric-dependent PBE0, 6 runs (99 atoms): 202 to 544 s each on 16 vCPUs (AMD EPYC, Intel Xeon)."]}